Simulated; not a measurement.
{"formula": "Ti3CoIr2", "space_group": "Cmmm", "property": "orbital make-up of the electronic states", "method": {"name": "r²SCAN, with Löwdin's projections of the states", "program": "our DFT code", "known_error": "In our tests on 61 crystals, our DFT code and VASP agreed within 0.05 eV on a centre and 1 point on a share nine times in ten, but another choice of orbitals often changes a share by 10 to 60% of itself, and typically moves a centre by 0.1 eV, or by 0.3 for an early metal's d and 0.7 for a metal's p."}, "notes": ["Our DFT code projects the states on free atoms' orbitals, made orthogonal by Löwdin's method, and our own script averages over energy, so counts and shares are approximate.", "A shell's centre is the mean energy of the middle 80% of its filled states, over all its element's atoms, and its marks are the means around their 10% and 90% points. Its count includes its share of the bonds, so a formally empty shell has one too.", "Energies are from the Fermi level, and states are counted down to −12 eV, or −17 for Ti 3d. A shell may have gaps between its marks, so its centre is a mean and needn't be a level. Weight in a distant band can pull a mark far out, and the centre too.", "Densities of states are of both spins, and are converged to about 5%, except beside narrow peaks and in dips. Those at the Fermi level are averaged over about 0.1 eV, so beside a steep edge they take in its tail.", "The rest of the states lies in shells that aren't named, such as most elements' outer s, or in no orbital, as between the atoms. Most metals' empty p shells aren't projected on, so their neighbours' counts and shares take in part of that weight.", "These states are calculated without spin–orbit coupling, which would split Ir 5d.", "The remaining notes are on the crystal's structure and ground state.", "r²SCAN puts the magnetic metals Cr, Fe and Co too low in energy beside many of their compounds, so one that has been made can seem unstable, most of all where that element is among its competing phases.", "r²SCAN can give a metal moments that are too large, or that the real one lacks, and can choose the wrong order."], "values": {"filled_shells": {"Ti 3d": {"electrons_per_atom": 2.9, "centre_eV": -2.86, "lower_mark_eV": -5.3, "upper_mark_eV": -0.6}, "Co 3d": {"electrons_per_atom": 7.7, "centre_eV": -2.81, "lower_mark_eV": -4.5, "upper_mark_eV": -1.5}, "Ir 5d": {"electrons_per_atom": 7.9, "centre_eV": -4.04, "lower_mark_eV": -5.6, "upper_mark_eV": -2.3}}, "states_at_the_fermi_level_per_eV_per_atom": 0.41, "mean_states_per_eV_per_atom_in_ranges_from_the_fermi_level": {"−1.5 to 0 eV": 0.47, "−0.3 to 0 eV": 0.41, "0 to 0.3 eV": 0.71, "0 to 1.5 eV": 1.55}, "shares_at_the_fermi_level_percent": {"Ti 3d": 67, "Ir 5d": 19, "Co 3d": 5, "the rest": 9}, "states_at_the_fermi_level_per_eV_per_atom_of_its_element": {"Ti 3d": 0.56, "Co 3d": 0.12, "Ir 5d": 0.24}}, "structure": {"cell": {"a": 4.252, "b": 12.774, "c": 6.364}, "sites": [["Ti", "4k", 0, 0, 0.2434], ["Ti", "8n", 0, 0.331, 0.2392], ["Co", "4i", 0, 0.1667, 0], ["Ir", "2b", 0.5, 0, 0], ["Ir", "2c", 0.5, 0, 0.5], ["Ir", "4j", 0, 0.1661, 0.5]], "relaxed_in": "r²SCAN", "starting_structure": "a calculated one from the Alexandria database"}, "ground_state": {"method": "r²SCAN", "program": "our DFT code", "energy_above_hull_meV_per_atom": 19, "magnetic_order": "antiferromagnetic"}, "notes_on_the_results": {"notes": ["Within 1.5 eV of the Fermi level the density of states, per eV and atom and averaged over about 0.1 eV, is highest (1.88) at +0.95 eV. Within 1.5 eV of the Fermi level it is lowest (0.37) at −1.20 eV."]}, "run_times": {"this_property": ["Our DFT code, r²SCAN single point with density of states (24 atoms, 9×9×9 k-mesh, 16×16×16 k-mesh for the density of states, spin-polarised): 12 min on 16 vCPUs (Intel Xeon)."]}}